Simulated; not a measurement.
{"formula": "V6Ga2Al", "space_group": "P-1", "property": "Bader charges", "method": {"name": "r²SCAN, with Bader's analysis of the density", "program": "our DFT code", "known_error": "In our tests on over 100 crystals, our DFT code's and VASP's mean charges of an element differed by 0.01 e in the median, and by about 0.3 e at most, in perchlorates, where our DFT code's match a calculation with all the electrons."}, "notes": ["Sites are numbered by element in the order of the structure's list, and are given only where an element's atoms differ by 0.05 e or more.", "A Bader charge is not an oxidation state: in a salt it's usually smaller, and in an alloy it also counts how the atoms share the space.", "Our own script averages the atoms' charges, and gives any maximum of the density on a bond between two like atoms of a non-metal or metalloid to those atoms.", "Electrons between the atoms, as in an electride, count as an atom's unless the density has a maximum there."], "structure": {"cell": {"a": 2.584, "b": 6.643, "c": 7.345, "alpha": 101.58, "beta": 91.91, "gamma": 93.9}, "sites": [["V", "2i", 0.2415, 0.659, 0.1055], ["V", "2i", 0.3994, 0.994, 0.6699], ["V", "2i", 0.4488, 0.3416, 0.2273], ["Ga", "2i", 0.0547, 0.313, 0.5593], ["Al", "1a", 0, 0, 0]], "relaxed_in": "r²SCAN", "starting_structure": "a calculated one from the Alexandria database"}, "values": {"mean_charges_e": {"V": 0.26, "Ga": -0.72, "Al": -0.13}, "charges_of_unlike_sites_e": {"V1": 0.22, "V2": 0.31, "V3": 0.26}, "mean_basin_volumes_Å3": {"V": 12.7, "Ga": 16.3, "Al": 14.2}}, "ground_state": {"method": "r²SCAN", "program": "our DFT code", "energy_above_hull_meV_per_atom": 79, "magnetic_order": "none"}, "run_times": {"this_property": ["Our DFT code, r²SCAN single point with Bader charges (9 atoms, 780 k-points): 28 s on 16 vCPUs (AMD EPYC)."]}}